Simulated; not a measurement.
{"material": "R-3c Zr₃O(10-11) on C2/m Ni₃Sn₄(100)", "family": "joints between two conductors", "design": {"substrate": "Ni3Sn4", "film": "Zr3O", "fit": 1}, "method": "One abrupt interface between two stoichiometric slabs in vacuum, at 0 K, with the film strained to the substrate. Indices are on the axes of each space group's standard setting. Each crystal was relaxed beforehand in r²SCAN+rVV10 in VASP. The learned potential PET-MAD ranked its faces and endings, and with D3 chose the arrangement, and but for magnetic metals and some other magnets set the film's thinning and inner displacements and each slab's far face, which DFT holds as they are. r²SCAN+rVV10 in our DFT code (PAW, 480 eV, dipole correction) relaxed up to 6 Å on each side of the interface, and the same atoms of each slab alone, for up to three pairs of endings. The values are those of the pair with the highest work of separation less the cost of its two cuts, which is the potential's less what the bare slabs gain in DFT.", "check_against_measurements": {"summary": "The works were compared with published values for 30 pairs. The 6 pairs of solid elements, whose values rest on estimated surface energies, were 0.27 J/m² off (root mean square), but the 24 of a metal on a carbide, nitride or boride, mostly measured as liquid drops and then raised by 28% (the median by which the solid metals' calculated surface energies exceed their liquids' measured surface tensions), were 1.3 J/m² too high on average, and their differences hardly beat predicting none (1.15 against 1.26 J/m²). The work functions of 41 faces, nearly all of elements, were 0.31 eV off, and 0.11 eV too low on average. Works between other compounds, and the distance, are unchecked. About a fifth of the library was added after this comparison: most of its magnets, ordered alloys and semimetals, every crystal of over 24 atoms, and those with Pr, Nd or a noble gas.", "properties": {"work of separation": {"bar": "missed, with an error in a change of 1.18 J/m², against a bar of 0.45 and 1.44 for predicting no change", "least_change_taken_as_resolved": "1.45 J/m²"}, "contact potential": {"bar": "missed, with an error in a change of 0.41 eV, against a bar of 0.30 and 0.82 for predicting no change", "least_change_taken_as_resolved": "0.45 eV"}}}, "warnings": ["Nothing tests how far the two crystals would react in time, or whether this interface could be grown. Other faces, endings or oxygen contents can give very different values."], "caution": "Some of these results are doubtful; see the notes after them.", "substrate": {"formula": "Ni3Sn4", "space_group": "C2/m", "lattice_lengths_A": [12.135, 4.041, 5.201], "face": "(100)", "cells_in_the_ending": 1, "outer_planes_before_relaxing": "Ni, Sn at 0.8 Å, Sn at 2.0 Å, Ni at 2.5 Å", "on_the_relaxed_bare_face": "each element's outermost atom lies at a depth of 0.0 Å for Ni and 0.8 Å for Sn", "bare_work_function_eV": 4.42}, "film": {"formula": "Zr3O", "space_group": "R-3c", "lattice_lengths_A": [5.644, 5.644, 15.541], "face": "(10-11)", "cells_in_the_ending": 1, "outer_planes_before_relaxing": "Zr, Zr at 0.7 Å, O at 1.2 Å, Zr at 1.6 Å", "on_the_relaxed_bare_face": "each element's outermost atom lies at a depth of 0.0 Å for Zr and 1.0 Å for O", "note": "The lattice lengths are the unstrained crystal's, and the bare levels the strained film's.", "bare_work_function_eV": 3.21}, "fit": "3 cells of Zr₃O(10-11) on 4 of Ni₃Sn₄(100), with [2-31-1] along [021], in 84.1 Å² and 116 atoms; the film is strained by −4.2% and −4.5% in the plane and +5.1% along its normal", "values": {"work_of_separation_J_per_m2": 3.48, "shortest_distance_across_A": 2.1, "contact_potential_eV": -1.21}, "standard_errors": {}, "definitions": {"work_of_separation_J_per_m2": "The energy to part the interface into two relaxed slabs, with the film still strained.", "shortest_distance_across_A": "The shortest distance between an atom of the substrate and one of the film.", "contact_potential_eV": "The film's work function less the substrate's, on the bare faces that join."}, "search": ["the learned potential PET-MAD, with D3's dispersion, relaxed 126 placings of 9 pairs of endings, and has a work of separation of 3.63 J/m² for this one", "Ni₃Sn₄ ends, before relaxing and in one cell of its face, in Ni, Sn at 0.8 Å, Sn at 2.0 Å, Ni at 2.5 Å", "Zr₃O ends, before relaxing and in one cell of its face, in Zr, Zr at 0.7 Å, O at 1.2 Å, Zr at 1.6 Å"], "other_endings": ["in the same DFT with Zr₃O ending in O, Zr at 0.4 Å, Zr at 1.2 Å, Zr at 1.9 Å, which ranks 0.13 J/m² behind: contact potential −0.79 eV and work of separation 3.29 J/m², with a bare work function of 3.63 eV for Zr₃O and Zr–Ni nearest across (its joined cell's furthest atom, of Ni, moved 2.25 Å; less sure, for a rearranged joined cell, a rearranged bare slab and the start of a reaction or of mixing)", "in the same DFT with Zr₃O ending in Zr, O at 0.4 Å, Zr at 0.9 Å, Zr at 1.6 Å, which ranks 0.37 J/m² behind: contact potential −1.44 eV and work of separation 3.10 J/m², with a bare work function of 2.98 eV for Zr₃O and Zr–Ni nearest across (its joined cell's furthest atom, of Zr, moved 1.30 Å; less sure, for a rearranged joined cell, a rearranged bare slab and the start of a reaction or of mixing)"], "bonding": "shortest distance across 2.10 Å (O–Ni, the film's atom first); contacts within 1.17 times their covalent radii and 0.7 Å of both atoms' shortest: O–Ni 1.2 per nm² at 2.10 Å, Zr–Ni 15.5 per nm² at 2.49–3.16 Å, Zr–Sn 14.3 per nm² at 2.87–3.46 Å", "structure": {"cell_A": [[8.081, 5.201, 0.0], [-8.081, 5.201, 0.0], [0.0, 0.0, 35.84]], "symbols": "Sn Sn Ni Ni Sn Sn Ni Sn Sn Ni Ni Sn Sn Ni Sn Sn Ni Ni Sn Sn Ni Sn Sn Ni Ni Sn Sn Ni Sn Sn Ni Ni Sn Sn Ni Sn Sn Ni Ni Sn Sn Ni Sn Sn Ni Ni Sn Sn Ni Sn Sn Ni Ni Sn Sn Ni Zr O Zr Zr Zr O Zr Zr Zr O Zr Zr Zr O Zr Zr Zr O Zr Zr Zr O Zr Zr Zr O Zr Zr Zr O Zr Zr Zr O Zr Zr Zr O Zr Zr Zr O Zr Zr Zr O Zr Zr Zr O Zr Zr Zr O Zr Zr Zr O Zr Zr", "substrate_atoms": 56, "positions_from_the_learned_potential_A": [[-2.02, 5.79, 6.5], [4.04, 3.58, 7.44], [-4.04, 6.23, 8.22], [6.06, 4.71, 8.95], [-2.02, 7.35, 9.4], [4.04, 4.99, 10.57], [-2.02, 8.82, 11.45], [-0.02, 7.41, 12.26], [6.12, 5.15, 13.44], [-2.02, 7.7, 13.95], [-0.03, 6.16, 14.7], [4.15, 3.73, 15.29], [-1.91, 6.31, 16.51], [3.96, 2.69, 17.64], [-6.06, 5.79, 6.5], [-0.0, 3.58, 7.44], [-0.0, 1.03, 8.22], [2.02, 4.71, 8.95], [2.02, 2.15, 9.4], [-0.0, 4.99, 10.57], [2.02, 3.62, 11.45], [-4.02, 7.41, 12.27], [2.03, 5.1, 13.41], [2.03, 2.52, 13.88], [-3.96, 6.24, 14.81], [0.0, 3.64, 15.44], [2.08, 1.6, 16.23], [-6.94, 4.64, 17.28], [2.02, 5.79, 6.5], [-0.0, 8.78, 7.44], [-0.0, 6.23, 8.22], [-6.06, 4.71, 8.95], [2.02, 7.35, 9.4], [-0.0, 10.19, 10.57], [2.02, 8.82, 11.45], [4.06, 7.44, 12.26], [-6.12, 5.16, 13.46], [2.0, 7.79, 13.85], [4.1, 6.26, 14.61], [-0.08, 8.8, 15.29], [2.04, 6.58, 16.05], [0.24, 7.51, 17.61], [6.06, 5.79, 6.5], [-4.04, 3.58, 7.44], [4.04, 6.23, 8.22], [-2.02, 4.71, 8.95], [-2.02, 2.15, 9.4], [-4.04, 4.99, 10.57], [-2.02, 3.62, 11.45], [-0.02, 2.23, 12.31], [-2.04, 5.1, 13.45], [-2.0, 2.57, 14.06], [-0.08, 1.0, 14.92], [-4.16, 3.71, 15.38], [-2.23, 1.8, 16.61], [3.91, 5.34, 17.32], [-1.95, 1.64, 29.34], [-6.34, 5.78, 28.97], [-2.5, 4.44, 28.48], [3.51, 7.35, 27.77], [-5.26, 5.03, 27.12], [-3.54, 3.8, 26.6], [-1.85, 2.52, 26.08], [0.18, 0.24, 25.37], [-4.54, 3.16, 24.69], [1.84, 7.08, 24.16], [-5.27, 5.84, 23.61], [0.86, 8.75, 22.97], [0.1, 1.21, 22.22], [-6.23, 5.19, 21.71], [-4.47, 3.95, 21.17], [5.57, 6.76, 20.22], [0.9, 9.68, 19.8], [-3.53, 3.34, 19.26], [2.81, 7.37, 18.71], [-4.42, 5.08, 18.05], [-4.64, 6.84, 29.34], [-0.95, 5.78, 28.97], [2.89, 4.44, 28.48], [0.82, 2.15, 27.77], [0.13, 5.03, 27.12], [1.85, 3.8, 26.6], [3.54, 2.52, 26.08], [-2.52, 5.44, 25.37], [0.85, 3.16, 24.69], [-0.86, 1.88, 24.16], [0.14, 5.81, 23.63], [-1.9, 3.5, 22.95], [-2.55, 6.39, 22.28], [-0.85, 5.12, 21.75], [0.85, 3.87, 21.22], [-5.29, 6.85, 20.45], [-1.76, 4.39, 19.82], [1.75, 3.3, 19.38], [0.25, 1.9, 18.48], [0.83, 4.89, 18.12], [0.75, 6.84, 29.34], [4.43, 5.78, 28.97], [0.19, 9.64, 28.48], [-1.87, 7.35, 27.77], [5.52, 5.03, 27.12], [-0.84, 9.0, 26.6], [0.84, 7.72, 26.08], [2.87, 5.44, 25.37], [-1.84, 8.36, 24.69], [-3.55, 7.08, 24.16], [5.49, 5.85, 23.6], [3.5, 3.53, 22.94], [2.85, 6.45, 22.22], [4.52, 5.18, 21.69], [-1.8, 9.18, 21.33], [0.25, 6.77, 20.54], [3.57, 4.48, 19.76], [-0.82, 8.46, 19.58], [-2.41, 7.09, 19.19], [6.35, 4.45, 17.92]], "relaxed_positions_A": [[-2.02, 5.79, 6.5], [4.04, 3.58, 7.44], [-4.04, 6.23, 8.22], [6.06, 4.71, 8.95], [-2.02, 7.35, 9.4], [4.04, 4.99, 10.57], [-2.02, 8.82, 11.45], [-0.03, 7.41, 12.24], [6.11, 5.18, 13.43], [-2.02, 7.76, 13.97], [-0.05, 6.18, 14.66], [4.12, 3.79, 15.27], [-1.93, 6.58, 16.46], [4.0, 2.76, 17.61], [-6.06, 5.79, 6.5], [-0.0, 3.58, 7.44], [-0.0, 1.03, 8.22], [2.02, 4.71, 8.95], [2.02, 2.15, 9.4], [-0.0, 4.99, 10.57], [2.02, 3.62, 11.45], [-4.02, 7.42, 12.25], [2.02, 5.14, 13.39], [2.03, 2.58, 13.87], [-3.99, 6.28, 14.73], [-0.02, 3.68, 15.45], [2.12, 1.69, 16.25], [-6.93, 4.75, 17.25], [2.02, 5.79, 6.5], [-0.0, 8.78, 7.44], [-0.0, 6.23, 8.22], [-6.06, 4.71, 8.95], [2.02, 7.35, 9.4], [-0.0, 10.19, 10.57], [2.02, 8.82, 11.45], [4.06, 7.45, 12.26], [-6.12, 5.2, 13.44], [1.98, 7.82, 13.86], [4.06, 6.32, 14.61], [-0.09, 8.86, 15.34], [1.97, 6.67, 16.08], [0.33, 7.64, 17.84], [6.06, 5.79, 6.5], [-4.04, 3.58, 7.44], [4.04, 6.23, 8.22], [-2.02, 4.71, 8.95], [-2.02, 2.15, 9.4], [-4.04, 4.99, 10.57], [-2.02, 3.62, 11.45], [-0.02, 2.25, 12.3], [-2.05, 5.12, 13.45], [-1.99, 2.59, 14.02], [-0.04, 1.04, 14.9], [-4.16, 3.76, 15.39], [-2.24, 1.82, 16.54], [3.85, 5.39, 17.29], [-1.92, 1.63, 29.39], [-6.32, 5.77, 29.02], [-2.47, 4.43, 28.53], [3.54, 7.33, 27.82], [-5.23, 5.01, 27.17], [-3.51, 3.78, 26.64], [-1.82, 2.5, 26.13], [0.2, 0.22, 25.42], [-4.51, 3.14, 24.73], [1.86, 7.06, 24.21], [-5.24, 5.83, 23.64], [0.88, 8.73, 22.99], [0.12, 1.21, 22.26], [-6.22, 5.19, 21.72], [-4.46, 3.97, 21.17], [5.6, 6.79, 20.34], [0.91, 9.7, 19.8], [-3.52, 3.35, 19.27], [2.89, 7.32, 18.75], [-4.39, 5.07, 18.06], [-4.62, 6.83, 29.39], [-0.93, 5.77, 29.02], [2.91, 4.43, 28.53], [0.85, 2.13, 27.82], [0.16, 5.01, 27.17], [1.88, 3.78, 26.64], [3.56, 2.5, 26.13], [-2.49, 5.42, 25.42], [0.88, 3.14, 24.73], [-0.83, 1.86, 24.21], [0.16, 5.8, 23.67], [-1.86, 3.49, 22.97], [-2.52, 6.39, 22.31], [-0.82, 5.14, 21.79], [0.85, 3.86, 21.21], [-5.35, 6.84, 20.43], [-1.73, 4.4, 19.84], [1.76, 3.3, 19.36], [0.21, 1.93, 18.43], [0.84, 4.89, 18.13], [0.77, 6.83, 29.39], [4.46, 5.77, 29.02], [0.22, 9.63, 28.53], [-1.85, 7.33, 27.82], [5.54, 5.01, 27.17], [-0.82, 8.98, 26.64], [0.87, 7.7, 26.13], [2.9, 5.42, 25.42], [-1.82, 8.34, 24.73], [-3.53, 7.06, 24.21], [5.52, 5.82, 23.63], [3.54, 3.5, 22.94], [2.86, 6.44, 22.25], [4.54, 5.17, 21.69], [-1.78, 9.16, 21.26], [0.24, 6.75, 20.58], [3.6, 4.46, 19.77], [-0.77, 8.43, 19.45], [-2.44, 7.05, 19.25], [6.27, 4.48, 17.95]], "largest_force_eV_per_A": 0.069}, "notes_on_the_results": {"warnings": ["The joined cell has rearranged, moving an atom of Ni in Ni₃Sn₄ by 2.8 Å, and another search could end elsewhere.", "Alone, the slab of Ni₃Sn₄ has rearranged, moving an atom of Ni by 2.9 Å, much as in the joined cell. Its bare levels are that slab's, and the work is measured against it."]}, "run_times": ["structure search with the learned potential PET-MAD and D3 (116 atoms): 392 s on 16 vCPUs (AMD EPYC).", "r²SCAN+rVV10 relaxation of a slab in our DFT code, 7 runs (56 to 116 atoms): 57 to 888 s each on 16 vCPUs (AMD EPYC).", "r²SCAN+rVV10 single point of a slab in our DFT code, 7 runs (56 to 116 atoms): 66 to 413 s each on 16 vCPUs (AMD EPYC, Intel Xeon)."]}